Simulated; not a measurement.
{"formula": "Y4PS3", "space_group": "I4/mmm", "property": "optical response and colour of a metal", "method": {"name": "r²SCAN", "program": "dft", "known_error": "In our tests on 21 metals, its reflectance near 633 nm missed the measured one by 4 percentage points in the median, but by 19 to 28 in copper, TiN and AuAl₂, and in an earlier test by 38 in VN."}, "notes": ["The spectrum is that of independent particles, without local fields or spin–orbit coupling. The free electrons' damping isn't calculated, but taken as 0.1 eV. The transitions between bands are smeared by 0.1 eV, and their lifetimes, which would smooth peaks and dips, are left out.", "A reflectance is a flat surface's at normal incidence, and the colour is that of its mirror reflection in daylight. They and ε are means over polarisations. The film is free-standing and has that mean ε, and the sunlight is AM1.5G. The sphere is far smaller than the wavelength, and a value for a range is a mean over photon energy. The dip is the lowest clear local minimum from 390 to 750 nm, and its place is only rough.", "The lowest plasmon is taken as the first energy at which ε₁ rises through zero with an ε₂ under 2, or under 5 if that zero is sharp. The strongest peak of energy loss can lie far higher."], "values": {"unscreened_plasma_energy_of_free_electrons_eV": 5.48, "least_unscreened_plasma_energy_over_polarisations_eV": 4.33, "polarisation_of_plasmon_and_onset": "across c", "lowest_plasmon_eV": 2.37, "interband_onset_eV": null, "width_of_clear_window_above_plasmon_eV": 0.27, "reflectance_percent": {"450 nm": 8, "550 nm": 43, "633 nm": 78, "650 nm": 80}, "permittivity_at_633_nm": {"ε1": -3.8, "ε2": 1.3}, "dip_in_reflectance": {"wavelength_nm": 490, "reflectance_percent": 5}, "interband_ε2": {"0.5 eV": 46, "0.75 eV": 9.0, "1 eV": 3.2, "1.25 eV": 1.6, "1.5 eV": 1.1, "2 eV": 0.84, "3 eV": 1.9, "5 eV": 5.3}, "plasmonic_quality_−ε1/ε2_at_633_nm": 3.0, "colour_CIELAB": {"L*": 72, "a*": 26, "b*": 64, "C*": 69}, "sunlight_absorbed_by_an_opaque_piece_percent": 32, "daylight_through_a_10_nm_film_percent": 87, "width_of_hyperbolic_range_eV": 0.0, "absorption_of_a_small_sphere_in_water_um2_per_um3": {"400 to 700 nm": 43, "700 to 1350 nm": 5.1}, "mean_interband_ε2_from_800_to_2500_nm": 7.5}, "structure": {"cell": {"a": 5.563, "c": 11.145}, "sites": [["Y", "4c", 0, 0.5, 0], ["Y", "4e", 0, 0, 0.2441], ["P", "2a", 0, 0, 0], ["S", "2b", 0, 0, 0.5], ["S", "4d", 0, 0.5, 0.25]], "relaxed_in": "r²SCAN", "starting_structure": "a calculated one from the Alexandria database"}, "ground_state": {"method": "r²SCAN", "program": "dft", "energy_above_hull_meV_per_atom": 0, "magnetic_order": "none"}, "notes_on_the_results": {"notes": ["The free electrons' plasma energy is 5.48 eV (6.0 across c and 4.3 along c). The plasmon is given for light polarised across c, where the crystal conducts best. With the transitions between bands, the lowest plasmon lies at 2.37 eV, where that polarisation's ε₁ rises through zero and ε₂, with the free electrons' part, is 1.0. By axis, the lowest plasmons are: 2.37 eV across c and 2.40 eV along c.", "Up to 8 eV, the mean ε₂ of the transitions between bands has a local peak of 7.8 at 6.8 eV. For light polarised across c, the ε₂ of the transitions between bands is already over 1 at 0.3 eV, the lowest energy that is looked at, so no onset is given. But it falls under 1 higher up. Counting only energies below 5 eV, it stays there longest from 1.12 eV, and that stretch ends at 2.64 eV. It stays under 1 from the plasmon up to 2.64 eV, which is a clear window of 0.27 eV.", "Between 0.5 and 5 eV, a small sphere of it in water absorbs with its most prominent peak at 1.99 eV, where its cross-section for each volume is 169 μm² per μm³ and ε is −3.3 + 1.2i for the polarisation that absorbs most. The sphere's plasmon needs ε₁ near −3.5 and a small ε₂."]}, "run_times": {"this_property": ["r²SCAN single point with independent-particle optics (8 atoms, 392 k-points, 70 empty bands): 11 min on 4 vCPUs (AMD EPYC)."]}}